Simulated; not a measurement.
{"fragment": "Zn(C2H5)2", "formula": "ZnC4H10", "covered_by": "(CH3)3CN*, 5 in the cell, or 2.9 a nm²", "face": "Mo(110)", "about": "Part of a network of reactions for the thermal atomic layer deposition of Mo on itself. The slab was cut from the crystal at rev-vdW-DF2's lattice (a = 3.149 Å), and is 6.7 Å thick, with its lowest 50% of atoms held. In rev-vdW-DF2's tests of this slab with Cl, CO and an adatom, a finer k-mesh than the energies' moved an energy of adsorption by up to 0.03 eV (1.5%), a wider cell (where the site was the same) by 0.02 eV (0.8%), and more held layers by 0.02 eV (0.9%), where the percentages are of those energies' mean size. ", "method": "Plane-wave PAW DFT in our DFT code. rev-vdW-DF2 made the structures and vibrations, from starts that learned potentials proposed, and r²SCAN+rVV10, optB88-vdW and RPBE are single points on those structures. optB88-vdW is close kin to rev-vdW-DF2, so their agreement shows little. RPBE has no dispersion, so it binds large fragments too weakly, to the slab and to each other. A star marks what is adsorbed. Energies are electronic, with no zero-point energy unless they say so. PET-MAD ran with D3 dispersion. The slab is Mo100, with its lowest 50 atoms held, in a cell of 1.75 nm² by 27.5 Å, with a dipole correction. Its k-mesh is 2×2 shifted for structures and 3×3 for energies, which are extrapolated from a Gaussian smearing of 0.2 eV. Each energy had a search for lower electronic states. rev-vdW-DF2's also tested for a magnet, and the other methods have spin only where it found one. In a bond or a structure the slab's atoms are marked (s) and the layer's (l), and z is from the slab's highest atom under the layer alone. Atoms count as bonded within 1.22 times the sum of their covalent radii plus 0.1 Å, and hollows of different stacking aren't told apart. Wavenumbers are with the slab held still, so by the reduced mass the stretch of a bond to one of its atoms is too low, by up to about half where that atom is much the lighter. The layer is held still too, so the stretch of a heavy atom's bond to one of its light atoms can be several times too low. The layer's copies are spectators, and whatever the equation names is added to them. Every structure has that same count, which stay whole on the slab but are arranged anew, and its energy is taken against the layer alone, as its own search arranged it, which needn't be the lowest way. What is added can squeeze the spectators into the rest of a small cell, which can cost more than on a wide face at this coverage. Only a metal atom that is added, bare or in a complex, may bond to spectators, and not if one of its ligands is their like. Any other bond to one counts as another species, and so as another step. Whether such a layer would form, or last at a process's temperature, isn't tested here.", "the_layer_alone_in_rev-vdW-DF2": {"copies_by_their_bonds": {"N to 3 Mo": 5}}, "known_errors": ["Against 9 binding energies of H, O and small molecules on Ru, Rh and Ir, derived from measurements, the mean absolute error was 0.33 eV (29% of the mean size) in rev-vdW-DF2, 0.49 (43%) in r²SCAN+rVV10, 0.33 (29%) in optB88-vdW and 0.29 (25%) in RPBE. In rev-vdW-DF2, all of them were too strong. RPBE's error is mostly that of NH₃ and two alkanes, which it binds too weakly or not at all. In rev-vdW-DF2, 7 differences between them of over 0.2 eV (0.61 on average) were 25% off, and 100% had the right sign. So rev-vdW-DF2 missed our pass mark (0.2 eV and 25%, with differences under 50% off and 85% right in sign). Trends between faces are barely tested. No measured case had a halogen, a precursor or a large ligand, or was on Mo or a compound.", "In all 26 whole reactions that were checked against tabulated enthalpies (of metal halides, carbonyls and RuO₄), all four methods put the way from the gaseous precursor to the film too far uphill, by a mean 1.6 to 1.9 eV a molecule (47% to 57% of the mean size). Their spread doesn't show this error, and how it's shared among the steps is unknown.", "That check is of clean faces. Among spectators only two values were checked, water's binding among O on Ru and CO's barrier to burning among O on Rh (with 0.44 of a layer, against the measured 0.5), and the mean absolute error was 0.18 eV (20% of the mean size) in rev-vdW-DF2, 0.33 (37%) in r²SCAN+rVV10, 0.18 (21%) in optB88-vdW and 0.27 (30%) in RPBE. These are too few for a pass.", "A lower arrangement may exist. A fragment that is no step's reactant has seldom had such a start.", "Of 161 random states and tops on covered faces, a search twice as long from another seed found one lower by over 0.1 eV for 29 (18%), by 1.12 eV at most, and only a higher one for 25. It found one for 1 of the 2 that had none.", "In 14 random cases with no spin in the narrower cells, VASP's r²SCAN+rVV10 gave the saddles' heights over their two ends within 0.008 eV of this program's on average (1.0% of their mean size), and 0.04 eV at worst."], "search": "The learned potential PET-MAD relaxed 56 starts, and then 32 changes to the lowest. The starts brought the free molecule down onto the layer or into a hole in it, or took its poses from the clean face, so a lower form may lie behind a barrier. Some were set aside, as it broke up (12 starts). Another learned potential relaxed the lowest again. DFT relaxed 5 of the proposed structures.", "reaction": "Zn(C2H5)2(g) → Zn(C2H5)2*", "its_energy_eV": {"covered": {"rev-vdW-DF2": -0.39, "r²SCAN+rVV10": -0.46, "optB88-vdW": -0.56, "RPBE": 0.26, "range": "0.82 eV, 196% of their mean size (0.17 eV without RPBE)", "signs": "differ, but only by RPBE's"}, "clean": {"rev-vdW-DF2": -1.69, "r²SCAN+rVV10": -2.01, "optB88-vdW": -1.71, "RPBE": -0.44}}, "entrance": "PET-MAD pressed the molecule through the layer onto the slab and lifted it off in several ways, and DFT relaxed only the highest point of the lowest one or two, with the height of its centre held and springs that keep its bonds from stretching far, which can raise it. A point whose layer then moved by over 0.8 Å is passed over, so the easiest way in may be lower. It lay 5.5 Å from the slab, and at -0.18 eV against the free molecule in rev-vdW-DF2. So no clear barrier over the gas was seen, but the potential may hide one further in.", "in_rev-vdW-DF2": {"bonded": "it lies clear of the slab", "bonded_on_the_clean_face": "Zn to 4 Mo; C to 1 Mo; H to 1 Mo", "bonds_to_the_slab_Å": "none, and the nearest contact is 4.74 Å", "own_bonds_Å": {"Zn1–C2": 1.95, "C2–C5": 1.54, "Zn1–C9": 1.95, "C9–C12": 1.53}, "bader_charge_e": -0.0, "bader_charges_e": {"Zn1": 0.72, "C2": -0.29, "C5": 0.04, "C9": -0.29, "C12": 0.04}, "work_function_eV": {"the_layer_alone": 3.5, "with_it": 3.56}, "wavenumbers_cm-1": "28 33 36 48 57 75 87 111 122 188 208 240 275 465 559 595 626 903 912 939 942 982 993 1166 1174 1216 1218 1363 1365 1404 1405 1445 1448 1453 1456 2910 2914 2915 2924 2951 2956 2962 2964 2988 2989", "to_the_nearest_spectators_Å": ["H15–H(l) 2.41", "Zn1–H(l) 2.72", "H13–H(l) 2.90"], "structure_Å": "Zn1 0.00 0.00 5.95; C2 1.79 -0.68 6.31; H3 2.22 -1.00 5.34; H4 1.71 -1.60 6.91; C5 2.73 0.32 7.01; H6 3.74 -0.09 7.15; H7 2.35 0.61 8.00; H8 2.84 1.25 6.43; C9 -1.77 0.73 5.60; H10 -1.88 0.80 4.50; H11 -1.78 1.77 5.96; C12 -2.95 -0.05 6.20; H13 -2.99 -1.09 5.85; H14 -2.91 -0.08 7.30; H15 -3.93 0.41 5.94; H(l) -4.06 2.08 4.22; H(l) 1.15 1.95 4.44; H(l) -5.10 -2.51 4.47"}, "notes": ["Some of the clean face's values are from a cell of another width.", "Zn(C2H5)2* is bound differently on the clean face (Zn to 4 Mo; C to 1 Mo; H to 1 Mo), so the two faces' values are of unlike states."], "doubts": ["Some of these results are doubtful; see the notes after them."], "notes_on_the_results": {"doubts": ["In rev-vdW-DF2 4 of 5 starts of Zn(C2H5)2* didn't stay as they were. The lowest of those became Zn(C2H5)* + C2H5*, 0.91 eV below the given state, which may be short-lived.", "On PET-MAD 12 of 56 starts of Zn(C2H5)2* broke up, so it may split where it reaches the slab, as most of those starts put it in a ready hole in the layer. Its state is only the lowest that stayed whole.", "In rev-vdW-DF2 1 of 5 starts of Zn(C2H5)2* on the clean face didn't stay as they were. The lowest of those became Zn(C2H5)* + C2H5*, 0.85 eV below the given state, which may be short-lived.", "On PET-MAD 19 of 112 starts of Zn(C2H5)2* on the clean face broke up, so it may split as it lands. Its state is only the lowest that stayed whole."]}, "run_times": ["a search for a fragment's layers with the learned potential PET-MAD (226 atoms): 4,236 s on 16 vCPUs (AMD EPYC).", "anneals by molecular dynamics, and relaxations with a learned potential, and not DFT (170 atoms): 142 s on one shared H100.", "relaxations with a learned potential, and not DFT, 2 runs (170 to 185 atoms): 2 to 4 s each on one shared H100.", "rev-vdW-DF2 relaxation of a slab in our DFT code, 9 runs (170 to 185 atoms): 277 to 1,120 s each on 16 vCPUs (AMD EPYC).", "a run of our DFT code that needed more memory, 5 runs (170 to 185 atoms): 177 to 929 s each on 16 vCPUs (AMD EPYC, Intel Xeon).", "rev-vdW-DF2 single point on a slab in our DFT code, with a search for lower electronic states, 5 runs (170 to 185 atoms): 303 to 579 s each on 32 vCPUs (AMD EPYC, Intel Xeon).", "a search for a fragment's poses with the learned potential PET-MAD (115 atoms): 2,025 s on 16 vCPUs (Intel Xeon).", "a search for a fragment's poses among spectators with the learned potential PET-MAD (185 atoms): 2,189 s on 16 vCPUs (AMD EPYC).", "r²SCAN+rVV10 single point on a slab in our DFT code, with a search for lower electronic states, 4 runs (170 to 185 atoms): 406 to 570 s each on 16 vCPUs (AMD EPYC).", "optB88-vdW single point on a slab in our DFT code, with a search for lower electronic states, 4 runs (170 to 185 atoms): 149 to 202 s each on 16 vCPUs (AMD EPYC).", "RPBE single point on a slab in our DFT code, with a search for lower electronic states, 4 runs (170 to 185 atoms): 136 to 190 s each on 16 vCPUs (AMD EPYC, Intel Xeon).", "rev-vdW-DF2 single point on a slab in our DFT code, with a search for lower electronic states, 2 runs (170 atoms): 106 to 111 s each on 16 vCPUs (AMD EPYC).", "rev-vdW-DF2 force constants of an adsorbate by finite differences in our DFT code, 3 runs (185 atoms): 1,782 to 4,541 s each on 16 vCPUs (AMD EPYC, Intel Xeon).", "rev-vdW-DF2 relaxation with a molecule's height held in our DFT code, with the learned potential PET-MAD choosing the steps, 2 runs (185 atoms): 317 to 337 s each on 16 vCPUs (AMD EPYC, Intel Xeon)."]}